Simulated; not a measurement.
{"fragment": "CH3CH2O", "formula": "C2H5O", "face": "Ni(111)", "about": "Part of a network of reactions for the thermal atomic layer deposition of Ni on itself. The slab was cut from the crystal at rev-vdW-DF2's lattice (a = 3.497 Å), and is 6.1 Å thick, with its lowest 50% of atoms held. It's a magnet in rev-vdW-DF2, with up to 0.7 μB on an atom, and the learned potentials that proposed its structures take no spin. In rev-vdW-DF2's tests of this slab with Cl, CO and an adatom, a finer k-mesh than the energies' moved an energy of adsorption by up to 0.01 eV (0.8%), a wider cell (where the site was the same) by 0.007 eV (0.4%), and more held layers by 0.01 eV (0.6%), where the percentages are of those energies' mean size. r²SCAN+rVV10 makes the clean slab a stronger magnet than rev-vdW-DF2 does (0.81 μB an atom against 0.65), and can stand apart on it: counted from CH₄ and H₂, it puts a C atom 0.48 eV higher, against at most 0.13 on the pure metals without spin.", "method": "Plane-wave PAW DFT. rev-vdW-DF2 made the structures and vibrations, from starts that learned potentials proposed, and r²SCAN+rVV10, optB88-vdW and RPBE are single points on those structures. optB88-vdW is close kin to rev-vdW-DF2, so their agreement shows little, and RPBE has no dispersion, so it binds large fragments too weakly. A star marks what is adsorbed. Each fragment is alone in its cell on a clean face, where a film that grows is crowded and rough. Energies are electronic, with no zero-point energy unless they say so. The slab is Ni64, with its lowest 32 atoms held, in a cell of 0.85 nm² by 22.5 Å, with a dipole correction. Its k-mesh is 2×2 shifted for structures and 3×3 shifted for energies, which are extrapolated from a Gaussian smearing of 0.2 eV. Each energy had a search for lower electronic states. rev-vdW-DF2's also tested for a magnet, and the other methods have spin only where it found one. Free molecules and solids were relaxed in rev-vdW-DF2 too, in cells and meshes of their own, and each method has one cutoff for them and the slab. Atoms count as bonded within 1.22 times the sum of their covalent radii plus 0.1 Å, and hollows of different stacking aren't told apart. Wavenumbers are with the slab held still, so by the reduced mass the stretch of a bond to one of its atoms is too low, by up to about half where that atom is much the lighter.", "search": "The learned potential PET-MAD relaxed 112 starts, which were made by docking it at random sites. It then tried 64 changes to the lowest. Another learned potential relaxed 144 more starts. DFT relaxed 5 of the proposed structures.", "known_errors": ["Against 9 binding energies of H, O and small molecules on Ru, Rh and Ir, derived from measurements, the mean absolute error was 0.33 eV (29% of the mean size) in rev-vdW-DF2, 0.49 (43%) in r²SCAN+rVV10, 0.33 (29%) in optB88-vdW and 0.29 (25%) in RPBE. In rev-vdW-DF2, all of them were too strong. RPBE's error is mostly that of NH₃ and two alkanes, which it binds too weakly or not at all. In rev-vdW-DF2, 7 differences between them of over 0.2 eV (0.61 on average) were 25% off, and 100% had the right sign. So rev-vdW-DF2 missed our pass mark (0.2 eV and 25%, with differences under 50% off and 85% right in sign). Trends between faces are barely tested. No measured case had a halogen, a precursor or a large ligand, or was on Mo or a compound.", "A random 75 early fragments were searched again, about three times as hard and from another seed. In rev-vdW-DF2 that found a state over 0.1 eV lower (3% of a mean formation energy) in 6 of them, by at most 0.8 eV. The larger ones among them had had about 50 to 65 starts on PET-MAD, where later ones have 112."], "first_starts_that_became_something_else_on_PET-MAD": {"CH3CHO* + H*": 3, "HCHO* + CH3*": 2, "CH3CO* + 2 H*": 1}, "formation_energy_eV": {"reaction": "2 CH4(g) + H2O(g) → CH3CH2O* + 2.5 H2(g)", "rev-vdW-DF2": 0.92, "r²SCAN+rVV10": 0.74, "optB88-vdW": 0.81, "RPBE": 2.03, "range": "1.29 eV, 115% of their mean size (0.18 eV without RPBE)", "signs": "agree"}, "in_rev-vdW-DF2": {"bonded": "O to 3 Ni", "bonds_to_the_slab_Å": {"O8–Ni(s)": [1.95, 1.95, 1.95]}, "own_bonds_Å": {"C1–H2": 1.1, "C1–H3": 1.1, "C1–H4": 1.1, "C1–C5": 1.51, "C5–H6": 1.1, "C5–H7": 1.1, "C5–O8": 1.45}, "bader_charge_e": -0.49, "bader_charges_e": {"C1": 0.02, "H2": 0.01, "H3": 0.01, "H4": 0.01, "C5": 0.46, "H6": 0.02, "H7": 0.02, "O8": -1.04}, "work_function_eV": {"clean": 5.33, "with_it": 4.54}, "d_band_centre_of_the_bonded_atoms_when_clean_eV": -1.46, "moment_of_the_cell_μB": {"clean": 41.45, "with_it": 41.65}, "largest_move_of_a_slab_atom_Å": 0.09, "wavenumbers_cm-1": "64 75 102 207 238 304 344 493 789 854 991 1072 1124 1250 1329 1355 1425 1432 1450 2932 2936 2972 3006 3011", "poses_and_their_eV_above_it_on_the_structures_mesh": [["O to 3 Ni", 0.0], ["O to 3 Ni", 0.11]], "structure_Å": "C1 0.00 0.00 3.31; H2 -0.02 0.01 4.41; H3 0.04 -1.05 2.98; H4 0.91 0.52 2.97; C5 -1.24 0.68 2.77; H6 -2.16 0.17 3.09; H7 -1.29 1.74 3.08; O8 -1.23 0.67 1.32; Ni(s) -1.23 -0.82 0.06; Ni(s) -2.52 1.41 0.06; Ni(s) 0.06 1.41 0.06"}, "run_times": ["a search for a fragment's poses with the learned potential PET-MAD (72 atoms): 415 s on 16 vCPUs (AMD EPYC).", "relaxations with a learned potential, and not DFT (72 atoms): 28 s on one shared H100.", "rev-vdW-DF2 relaxation of a slab, 6 runs (64 to 72 atoms): 78 to 881 s each on 16 vCPUs (AMD EPYC, Intel Xeon).", "rev-vdW-DF2 single point on a slab, with a search for lower electronic states, 3 runs (64 to 72 atoms): 145 to 376 s each on 16 vCPUs (AMD EPYC, Intel Xeon).", "r²SCAN+rVV10 single point on a slab, with a search for lower electronic states, 2 runs (64 to 72 atoms): 550 to 1,299 s each on 16 vCPUs (Intel Xeon).", "optB88-vdW single point on a slab, with a search for lower electronic states, 2 runs (64 to 72 atoms): 158 to 173 s each on 16 vCPUs (AMD EPYC).", "RPBE single point on a slab, with a search for lower electronic states, 2 runs (64 to 72 atoms): 316 to 396 s each on 16 vCPUs (AMD EPYC, Intel Xeon).", "rev-vdW-DF2 force constants of an adsorbate by finite differences in the DFT code, 2 runs (72 atoms): 496 to 648 s each on 16 vCPUs (AMD EPYC)."]}